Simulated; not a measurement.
{"series": "the Si 2p line of Si that is bonded to two Si, one Ge and one H at an interface, from that of the Si₀.₅Ge₀.₅ there, by the stack", "what_changes": "the stack, and the atom's own place and strain", "about": "These values are gathered from the members' own records, and the series may have further members that aren't given here. A pair of members is compared in the methods that have both. The methods disagree on it if two put it in opposite orders, each by more than any stated margin, and it's otherwise too close to tell if one is within that margin. Signs are counted likewise. A percentage is null where the mean size is within the margin. Agreement between methods doesn't show that they're right.", "quantities": [{"quantity": "its shift, in eV", "methods_and_checks": ["XPS binding energies by ΔSCF in VASP 6.6.1, with plane waves to 420 eV and PAW potentials, in the screened hybrid HSE06, the meta-GGA r²SCAN and the GGA PBEsol, each self-consistent. A binding energy is the total energy with one core electron taken from one atom, less the ground state's, with the atoms held. The valence electrons relax about the hole. The hole is spherical and has no spin, and the other core electrons are frozen, so there are no multiplets, spin–orbit splittings, satellites or widths. The structures were relaxed beforehand in our DFT code's HSE06. The runs have the one k-point (¼, ¼, ¼). The electron leaves the cell, and the hole's periodic images are removed by this study's own solution of Komsa and Pasquarello's model, with the layers' calculated optical permittivities. That leaves a lone hole at its nearest interface, with the thick layer on each side going on for ever, and with any layer of under 8.5 Å between them as it is. No layer has free carriers. Each binding energy is calculated as a difference from the same line in a gas, and put on an absolute scale by the measured Si 2p at 107.3 eV in SiH₄ (as given in Ozaki, arXiv:1607.05544, 2016). A shift uses no measured value. The valence edge of Si₀.₅Ge₀.₅ is its bulk's, at the layer's middle in the clean stack, in each functional's own bands, and a crystal's includes spin–orbit coupling. Its distance from this cell's last filled level is our DFT code's, with r²SCAN's for PBEsol. A measurement from the Fermi level is higher by that level's height over the edge. Against measurements, this study's HSE06 values (r²SCAN's at metals) were off on average by 0.32 eV (28.4%) in 55 shifts of atoms at interfaces or defects (with the right sign in 50 of the 51 of 0.3 eV or more), 0.33 eV (12.1%) in 16 shifts between layers (with the right sign in 16 of the 16 of 0.3 eV or more) and 0.42 eV (42% of a typical shift of 1 eV) in 38 lines counted from another element's or from a metal's Fermi level. Our marks are 25% with nine right signs in ten for each of the first two groups, and 0.5 eV for the third. By those, the first misses. Without GeO₂'s values, whose miss led us to change Ge's PAW file, the first group was 0.29 eV (26.6%) off, and the first misses. 49 more measured values have no calculated one. A measured peak's assignment to a bonding is itself often inferred, and some were measured on another shell, as Ga's and Ge's 3d. Of the shifts in the first two groups, Si's 36 were 0.20 eV (10.8%) off. As a test of the frozen core, HSE06's shifts between gas molecules were set against all-electron ΔSCF in PySCF: Si 2p was, on average over 5 shifts, 0.26 eV (12%) too large. Each value is one atom's, in one small model, and atoms of one bonding differ by a few tenths of an eV in a glass. The core is frozen but for the hole."], "members": [{"member": "Si7 in a stack of SiO₂ on strained Si₀.₅Ge₀.₅(001), 0.8 Å into the Si₀.₅Ge₀.₅ from interface 2", "note": "The disorder of so small a cell leaves a built-in field of about 0.5 V/nm in the film, in HSE06, which shifts its levels with depth.", "HSE06": 0.12, "r²SCAN": 0.12, "PBEsol": 0.05}, {"member": "Si93 in a stack of HfO₂/SiO₂ on Si₀.₅Ge₀.₅(001), 0.5 Å into the Si₀.₅Ge₀.₅ from interface 1", "HSE06": 0.19, "r²SCAN": 0.2, "PBEsol": 0.12}], "agreement": {"margin": 0.1, "all methods": {"on_each_member's_sign": {"agree": 1, "disagree": 0, "too_close_to_tell": 1}, "on_each_pair's_order": {"agree": 0, "disagree": 0, "too_close_to_tell": 1}}, "r²SCAN against HSE06": {"on_each_member's_sign": {"agree": 2, "disagree": 0}, "on_each_pair's_order": {"agree": 0, "disagree": 0, "too_close_to_tell": 1}, "mean_difference": 0.005, "mean_absolute_difference_as_percent_of_the_mean_size": 3.2, "mean_absolute_difference_in_changes_between_members_as_percent_of_their_mean_size": null}, "PBEsol against HSE06": {"on_each_member's_sign": {"agree": 1, "disagree": 0, "too_close_to_tell": 1}, "on_each_pair's_order": {"agree": 0, "disagree": 0, "too_close_to_tell": 1}, "mean_difference": -0.07, "mean_absolute_difference_as_percent_of_the_mean_size": 45.2, "mean_absolute_difference_in_changes_between_members_as_percent_of_their_mean_size": null}}}]}